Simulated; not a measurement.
{"formula": "Ti5Si3B", "space_group": "P6_3/mcm", "property": "surface energy and work function", "of": {"face": "(0 0 0 1)", "terminations": ["Ti3Si3, with Ti2B at 1.28 Å beneath it as cut", "Ti2B, with Ti3Si3 at 1.28 Å beneath it as cut"]}, "method": {"name": "r²SCAN on a slab", "program": "dft", "known_error": "In our r²SCAN tests, work functions were 0.2 eV too low on average and up to 0.7 (37 faces of 16 crystals), and five elements' mean surface energies within 21% of measurement; compounds' are untested."}, "notes": ["The surface stress is rough: in our test on one face of a metal, it went from 0.8 to 1.9 N/m with the mesh and the thickness.", "The cut breaks 28.6 Ti–Ti (2.56 to 3.17 Å), 24.5 Ti–Si (2.63 to 2.81 Å) and 6.1 Ti–B (2.24 Å) bonds per nm², for the two new faces together.", "The slab's two sides differ, so its energy and stress are their means, and any pair of numbers is in the order of the terminations.", "The slab is bare and stoichiometric. A learned potential (PET-OMat) chose its cut and starting positions, from which r²SCAN relaxed it, with its middle held. A reconstruction may have been missed, and no other thickness was tried."], "values": {"mean_surface_energy_J_per_m2": 2.36, "work_function_eV": [4.36, 2.76], "mean_tensile_surface_stress_averaged_over_directions_N_per_m": 0.9, "outer_atoms_move_out_from_slab_middle_A": [{"Ti": -0.13, "Si": 0.0}, {"Ti": -0.04, "B": -0.68}]}, "structure": {"cell": {"a": 7.519, "c": 5.126}, "sites": [["Ti", "4d", "1/3", "2/3", 0], ["Ti", "6g", 0.2449, 0, 0.25], ["Si", "6g", 0.6012, 0, 0.25], ["B", "2b", 0, 0, 0]], "relaxed_in": "r²SCAN", "starting_structure": "a calculated one from the Open Quantum Materials Database", "slab": {"atoms": 36, "thickness_A": 10.3, "surface_cell": {"a": 7.52, "b": 7.52, "gamma": 120.0}}}, "ground_state": {"method": "r²SCAN", "program": "dft", "energy_above_hull_meV_per_atom": 33, "magnetic_order": "none"}, "notes_on_the_results": {"notes": ["Relaxing forms new B–B bonds of 1.88 Å.", "Another cut of this face gives 2.28 J/m²."]}, "run_times": {"this_property": ["The learned potential PET-OMat, first guess at the structure, which DFT may not use (18 atoms): 8 s on 4 vCPUs (AMD EPYC).", "The learned potential PET-OMat, screening and relaxations of candidate slabs, 3 runs (at most 112 atoms): from 85 s (1 face) to 5.0 min (12 faces) on 16 vCPUs (AMD EPYC), summing to 8.8 min.", "r²SCAN relaxation in a fixed cell (36 atoms, 40 k-points, cell with vacuum, 4 steps): 96 s on 4 vCPUs (Intel Xeon Platinum 8375C).", "r²SCAN relaxation in a fixed cell, 4 runs (cell with vacuum): from 15 s (36 atoms, 25 k-points, 5 steps) to 4.3 min (108 atoms, 12 k-points, 9 steps) on 16 vCPUs, summing to 7.4 min.", "r²SCAN single point, 2 runs: 65 s (36 atoms, 88 k-points, cell with vacuum) and 67 s (18 atoms, 880 k-points) on 4 vCPUs (Intel Xeon 6975P-C).", "r²SCAN single point, 8 runs: from 11 s (18 atoms, 832 k-points) to 5.6 min (54 atoms, 48 k-points, cell with vacuum) on 16 vCPUs (Intel Xeon), summing to 14 min.", "Together these used 8.3 vCPU-hours.", "These runs were for 5 cuts of its faces together."]}}